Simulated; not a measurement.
{"formula": "K2Li2PuO4", "space_group": "C2/m", "property": "Bader charges", "method": {"name": "r²SCAN+U (U = 1 eV on Pu), with Bader's analysis of the density", "program": "our DFT code", "known_error": "In our tests on over 100 crystals, our DFT code's and VASP's mean charges of an element differed by 0.01 e in the median, and by about 0.3 e at most, in perchlorates, where our DFT code's match a calculation with all the electrons."}, "notes": ["Sites are numbered by element in the order of the structure's list, and are given only where an element's atoms differ by 0.05 e or more.", "A Bader charge is not an oxidation state: in a salt it's usually smaller, and in an alloy it also counts how the atoms share the space.", "Our own script averages the atoms' charges, and gives any maximum of the density on a bond between two like atoms of a non-metal or metalloid to those atoms.", "The values leave out spin–orbit coupling.", "The remaining notes are on the crystal's structure and ground state.", "With spin–orbit coupling a gap in r²SCAN+U is usually too narrow, so it needn't be nearer the real one than the gap without.", "r²SCAN+U can choose the wrong magnetic order, or give one to a crystal that really has none."], "caution": "The crystal's structure or ground state is in some doubt; see the notes after the results.", "values": {"mean_charges_e": {"K": 0.82, "Li": 0.87, "Pu": 2.31, "O": -1.42}, "charges_of_unlike_sites_e": {"O1": -1.47, "O2": -1.37}, "mean_basin_volumes_Å3": {"K": 19.2, "Li": 2.9, "Pu": 16.1, "O": 16.9}}, "structure": {"cell": {"a": 12.354, "b": 3.477, "c": 6.414, "beta": 111.87}, "sites": [["K", "4i", 0.1398, 0, 0.5677], ["Li", "4i", 0.317, 0, 0.019], ["Pu", "2a", 0, 0, 0], ["O", "4i", 0.1932, 0, 0.1367], ["O", "4i", 0.4821, 0, 0.2144]], "relaxed_in": "r²SCAN+U (U = 1 eV on Pu)", "starting_structure": "a calculated one from the Alexandria database"}, "ground_state": {"method": "r²SCAN+U", "program": "our DFT code", "energy_above_hull_meV_per_atom": 18, "magnetic_order": "antiferromagnetic"}, "notes_on_the_results": {"notes": ["The remaining notes are on the crystal's structure and ground state.", "The ground state's moments on plutonium are the spins alone, without the orbital moments that spin–orbit coupling brings. The real moments on plutonium, and their order, may be quite different, or they may vanish."]}, "run_times": {"this_property": ["Our DFT code, r²SCAN+U single point with Bader charges (18 atoms, 192 k-points, spin-polarised): 81 s on 16 vCPUs (Intel Xeon)."]}}